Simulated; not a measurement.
{"formula": "C7H12Ag3N3O6S", "space_group": "P-1", "property": "relaxed structure and formation energy", "method": {"name": "r²SCAN+rVV10", "program": "dft", "known_error": "On molecular and organic crystals with hydrogen in our tests, none with a Hubbard U, it put 14 formation energies 0.1 eV per atom below their measured enthalpies, and made volumes 5% too small, on average. Its competing phases and elements may have used any of our builds. Put on one zero, their energies agreed within 0.13 meV per atom in nine of ten, but about one magnetic run in fifty ended in another state."}, "notes": ["The hull is built from a list of measured and predicted phases of these elements, in the same method. Most of those were relaxed by a learned potential and then loosely by DFT, which in a few left the potential's cell as it was.", "In our tests the cohesive energies of 22 transition metals missed by 0.4 eV per atom on average, and a compound carries its elements' errors in proportion.", "The formation energy leaves out zero-point energy, which matters with so much hydrogen, and in our tests those of compounds rich in N–H bonds lay 0.06 to 0.19 eV per atom below their measured enthalpies.", "An organic compound can lie far above the hull and still keep, since its bonds change only over high barriers.", "The groups are judged by their atoms' distances, and leave out bonds to metals.", "A label such as Ag1 counts that element's sites, in the structure's order.", "The formation energy is relative to fcc Ag, graphite, O₂ molecules, N₂ molecules, H₂ molecules and orthorhombic S₈.", "Our list of phases has no other structure of this formula, so none was compared.", "r²SCAN+rVV10 puts Cu's and Ag's filled d levels too high, so such a compound's gap is typically 0.6 to 1.1 eV too narrow, and can close."], "caution": "Some of these results are doubtful; see the notes after them.", "values": {"formation_energy_eV_per_atom": -0.465, "energy_above_hull_meV_per_atom": 186, "cohesive_energy_eV_per_atom": 4.4, "band_gap_eV": 2.9, "gap_is_direct": false, "least_direct_gap_eV": 3.03, "density_g_per_cm3": 3.13, "volume_Å3_per_atom": 9.79, "magnetic_order": "none", "covalent_groups_of_non_metals_per_formula_unit": {"C7H3O6S": 1, "NH3": 3}, "dimensions_of_bonding": 3, "is_polar": false, "nearest_neighbours_Å": {"N–H": 1.02, "C–H": 1.08, "C–O": 1.26, "C–C": 1.38, "O–S": 1.46, "Ag–N": 2.09, "Ag–O": 2.09}, "neighbours": {"Ag1": "2 O at 2.15 Å (180° apart) and 2 Ag at 2.77 Å", "Ag2": "2 N at 2.14 Å (180° apart) and 2 Ag at 2.99 Å", "Ag3": "2 O at 2.12 and 2.70 Å, 1 N at 2.13 Å and 2 Ag at 2.77 and 2.89 Å [AgO₂N, flat, with angles of 82, 104 and 171°; 1 more O at 3.20 Å]", "Ag4": "1 O at 2.09 Å, 1 N at 2.09 Å (O–Ag–N 170°) and 2 Ag at 2.99 and 3.04 Å", "C1": "1 O at 1.30 Å and 2 C at 1.42 Å", "C2": "2 C at 1.39 and 1.42 Å (121° apart) and 1 S at 1.76 Å", "C3, C5 and C6": "1 H at 1.08 to 1.09 Å and 2 C at 1.38 to 1.42 Å (C–C–C 121 to 122°)", "C4": "2 O at 1.26 and 1.27 Å (125° apart) and 1 C at 1.48 Å", "C7": "3 C (1 at 1.39, 1 at 1.40 and 1 at 1.48 Å)", "O1, O5 and O6": "1 C at 1.26 to 1.30 Å and 1 Ag at 2.09 to 2.15 Å (C–O–Ag 117 to 127°)", "O2 and O3": "1 S at 1.46 to 1.48 Å", "O4": "1 S at 1.46 Å and 1 Ag at 2.70 Å (S–O–Ag 125°)", "N1, N2 and N3": "3 H at 1.02 Å and 1 Ag at 2.09 to 2.14 Å", "H1, H9 and H12": "1 C at 1.08 to 1.09 Å", "H2, H4, H5, H6, H7, H8 and H11": "1 N at 1.02 Å, facing 1 O at 1.93 to 1.98 Å (N–H···O 152 to 168°)", "H3": "1 N at 1.02 Å, facing 1 O at 2.21 Å (N–H···O 134°)", "H10": "1 N at 1.02 Å, facing 1 O at 2.51 Å (N–H···O 151°)", "S": "3 O (2 at 1.46 and 1 at 1.48 Å) and 1 C at 1.76 Å"}, "shortest_distances_of_other_pairs_Å": {"Ag–C": 2.92}, "lowest_mixture_of_other_formulas": [{"formula": "NH4HCO3", "space_group": "Pccn", "share_of_atoms": 0.469, "formation_energy_eV_per_atom": -0.965, "structure_is_from": "the Materials Project"}, {"formula": "NH4CH2O2N", "space_group": "Ibam", "share_of_atoms": 0.258, "formation_energy_eV_per_atom": -0.731, "structure_is_from": "the Materials Project"}, {"formula": "C", "share_of_atoms": 0.148}, {"formula": "Ag2S", "space_group": "P2_1/c", "share_of_atoms": 0.094, "formation_energy_eV_per_atom": -0.107, "structure_is_from": "the Materials Project"}, {"formula": "Ag", "share_of_atoms": 0.031}], "energy_above_that_mixture_meV_per_atom": 186}, "structure": {"cell": {"a": 5.904, "b": 8.199, "c": 13.421, "alpha": 92.1, "beta": 78.48, "gamma": 80.66}, "sites": [["Ag", "1a", 0, 0, 0], ["Ag", "1f", 0.5, 0, 0.5], ["Ag", "2i", 0.0431, 0.3261, 0.9668], ["Ag", "2i", 0.1277, 0.9034, 0.4002], ["C", "2i", 0.1367, 0.8647, 0.7123], ["C", "2i", 0.2156, 0.7165, 0.7566], ["C", "2i", 0.2229, 0.0075, 0.7404], ["C", "2i", 0.3631, 0.1547, 0.0908], ["C", "2i", 0.3692, 0.7134, 0.8225], ["C", "2i", 0.3804, 0.0022, 0.8041], ["C", "2i", 0.4572, 0.8544, 0.8463], ["O", "2i", 0.0007, 0.8653, 0.6469], ["O", "2i", 0.1159, 0.4527, 0.2646], ["O", "2i", 0.2482, 0.4964, 0.6095], ["O", "2i", 0.2448, 0.4023, 0.7791], ["O", "2i", 0.2587, 0.0322, 0.0883], ["O", "2i", 0.3241, 0.2857, 0.0441], ["N", "2i", 0.2522, 0.6682, 0.1024], ["N", "2i", 0.2498, 0.6552, 0.4212], ["N", "2i", 0.3654, 0.2322, 0.448], ["H", "2i", 0.1637, 0.1247, 0.7103], ["H", "2i", 0.1883, 0.5795, 0.3743], ["H", "2i", 0.2397, 0.7811, 0.1392], ["H", "2i", 0.2505, 0.2234, 0.4009], ["H", "2i", 0.2465, 0.5796, 0.1538], ["H", "2i", 0.2836, 0.3156, 0.5079], ["H", "2i", 0.2002, 0.6259, 0.4948], ["H", "2i", 0.4087, 0.649, 0.0514], ["H", "2i", 0.4274, 0.5974, 0.8528], ["H", "2i", 0.4995, 0.2827, 0.4083], ["H", "2i", 0.4285, 0.6242, 0.4026], ["H", "2i", 0.4453, 0.114, 0.8212], ["S", "2i", 0.1398, 0.5275, 0.7195]], "relaxed_in": "r²SCAN+rVV10", "before_relaxation": {"source": "a measured one from the Crystallography Open Database", "space_group": "P-1", "cell": {"a": 6.265, "b": 8.343, "c": 12.831, "alpha": 89.65, "beta": 80.19, "gamma": 83.36}, "sites": [["Ag", "1a", 0, 0, 0], ["Ag", "1f", 0.5, 0, 0.5], ["Ag", "2i", 0.0525, 0.327, 0.9653], ["Ag", "2i", 0.1556, 0.8828, 0.3813], ["C", "2i", 0.1485, 0.8862, 0.7055], ["C", "2i", 0.2307, 0.7373, 0.7489], ["C", "2i", 0.2335, 0.0257, 0.7376], ["C", "2i", 0.3559, 0.1417, 0.0937], ["C", "2i", 0.3798, 0.7313, 0.814], ["C", "2i", 0.3922, 0.0148, 0.8017], ["C", "2i", 0.4702, 0.869, 0.8415], ["O", "2i", 0.0147, 0.8934, 0.6397], ["O", "2i", 0.0941, 0.4265, 0.2642], ["O", "2i", 0.2314, 0.525, 0.6017], ["O", "2i", 0.2378, 0.4312, 0.7796], ["O", "2i", 0.2531, 0.0235, 0.0908], ["O", "2i", 0.3269, 0.2712, 0.0416], ["N", "2i", 0.2484, 0.65, 0.093], ["N", "2i", 0.3059, 0.6453, 0.3871], ["N", "2i", 0.3441, 0.2255, 0.453], ["H", "2i", 0.1814, 0.1266, 0.715], ["H", "2i", 0.2342, 0.5788, 0.3557], ["H", "2i", 0.2369, 0.716, 0.1484], ["H", "2i", 0.2394, 0.2068, 0.4173], ["H", "2i", 0.2798, 0.5487, 0.1125], ["H", "2i", 0.2863, 0.2854, 0.5102], ["H", "2i", 0.3037, 0.6171, 0.4542], ["H", "2i", 0.3542, 0.6758, 0.0424], ["H", "2i", 0.4246, 0.6323, 0.8418], ["H", "2i", 0.4422, 0.2777, 0.412], ["H", "2i", 0.4433, 0.6393, 0.3537], ["H", "2i", 0.4478, 0.1083, 0.8184], ["S", "2i", 0.1407, 0.5537, 0.7134]]}}, "measured": ["Measured at 295 K: a = 6.265 Å, b = 8.343 Å, c = 12.831 Å, α = 89.65°, β = 80.19° and γ = 83.36° (Inorganic Chemistry, 2011; COD 4327109). The relaxed volume is 4.5% smaller. In the measured cell, the relaxed fractional coordinates put the farthest atom 0.76 Å from its measured place."], "notes_on_the_results": {"notes": ["DFT reaches this structure both by itself and after a learned potential has taken the relaxation's first steps. No distortion of lower symmetry was looked for, except any that an order of spins or orbitals brings, so the crystal may be unstable against one.", "The crystal's relaxation moved far from the starting structure.", "Through its 0 to 2 O and 0 to 2 N, each Ag shares a corner with 0 to 1 S. Through its 3 O, S shares a corner with 1 Ag. That count leaves out C.", "No moments survive from a start with parallel spins.", "The band gap is indirect, from the zone-boundary point k = (0, 0.5, 0) to the zone-boundary point k = (0.5, 0, 0). The least direct gap lies at a point near k = (0.49, 0.45, 0.18). Here k is in the reciprocal axes of the conventional cell."]}, "run_times": {"relaxation_and_ground_state": ["The learned potential PET-MAD, first guess at the structure, which DFT may not use (64 atoms): 51 s on 4 vCPUs (AMD EPYC).", "r²SCAN+rVV10 single point, 3 runs (64 atoms): from 20 s (18 k-points, spin-polarised) to 33 s (80 k-points) on 16 vCPUs (AMD EPYC), summing to 75 s.", "r²SCAN+rVV10 relaxation, 4 runs (64 atoms): from 10 s (12 k-points, 2 steps) to 57 s (16 k-points, 14 steps) on 16 vCPUs (AMD EPYC), summing to 1.9 min.", "r²SCAN+rVV10 single point with band energies, 3 runs (64 atoms, 16 k-points): from 27 s (bands at 45 k-points) to 43 s (bands at 110 k-points) on 16 vCPUs (AMD EPYC), summing to 1.7 min.", "Together these used 81 vCPU-minutes."]}}